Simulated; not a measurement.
{"formula": "ZrS2", "space_group": "P6_3mc", "property": "orbital make-up of the electronic states", "method": {"name": "r²SCAN+rVV10, with Löwdin's projections of the states", "program": "our DFT code", "known_error": "In our tests on 61 crystals, our DFT code and VASP agreed within 0.05 eV on a centre and 1 point on a share nine times in ten, but another choice of orbitals often changes a share by 10 to 60% of itself, and typically moves a centre by 0.1 eV, or by 0.3 for an early metal's d and 0.7 for a metal's p."}, "notes": ["Our DFT code projects the states on free atoms' orbitals, made orthogonal by Löwdin's method, and our own script averages over energy, so counts and shares are approximate.", "A shell's centre is the mean energy of the middle 80% of its filled states, over all its element's atoms, and its marks are the means around their 10% and 90% points. Its count includes its share of the bonds, so a formally empty shell has one too.", "Energies are from the valence-band top, and states are counted down to −17 eV. A shell may have gaps between its marks, so its centre is a mean and needn't be a level. Weight in a distant band can pull a mark far out, and the centre too.", "The shares of the highest filled and the lowest empty state are means over any states that are degenerate with them. Those within 0.3 eV can differ, since a flatter band nearby can outweigh that state.", "The rest of the states lies in shells that aren't named, such as most elements' outer s, or in no orbital, as between the atoms. Most metals' empty p shells aren't projected on, so their neighbours' counts and shares take in part of that weight.", "The remaining notes are on the crystal's structure and ground state.", "The gap in r²SCAN+rVV10 is typically 20 to 30% too narrow, by our tests."], "values": {"filled_shells": {"Zr 4d": {"electrons_per_atom": 2.6, "centre_eV": null, "lower_mark_eV": null, "upper_mark_eV": -1.6}, "S 3p": {"electrons_per_atom": 4.6, "centre_eV": -2.33, "lower_mark_eV": -3.8, "upper_mark_eV": -0.8}}, "shares_within_0.3_eV_of_the_valence_band_top_percent": {"S 3p": 96, "Zr 4d": 2, "the rest": 2}, "shares_within_0.3_eV_of_the_conduction_band_bottom_percent": {"Zr 4d": 73, "S 3p": 19, "the rest": 7}, "shares_of_the_highest_filled_state_percent": {"S 3p": 98, "the rest": 2}, "shares_of_the_lowest_empty_state_percent": {"Zr 4d": 74, "S 3p": 18, "the rest": 8}}, "structure": {"cell": {"a": 3.677, "c": 11.854}, "sites": [["Zr", "2b", "1/3", "2/3", 0], ["S", "2a", 0, 0, 0.1216], ["S", "2b", "1/3", "2/3", 0.3785]], "relaxed_in": "r²SCAN+rVV10", "starting_structure": "a calculated one from the Open Quantum Materials Database"}, "ground_state": {"method": "r²SCAN+rVV10", "program": "our DFT code", "energy_above_hull_meV_per_atom": 0, "magnetic_order": "none"}, "notes_on_the_results": {"notes": ["Part of Zr 4d lies far down, among the s bands, which pull its lower mark down to −10.1 eV, and can pull its centre too, which comes out at −3.42 eV, so neither is given as a value."]}, "run_times": {"this_property": ["Our DFT code, r²SCAN+rVV10 single point with density of states (6 atoms, 192 k-points, 1,445-point k-mesh for the density of states): 7 s on 16 vCPUs (AMD EPYC)."]}}